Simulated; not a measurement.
{"formula": "RbCuCdS2", "space_group": "Cmme", "property": "band gap", "method": {"name": "HSE06, without phonons or spin–orbit coupling, but for the values that name the coupling", "program": "dft", "known_error": "In our tests on 80 compounds of Cu or Ag, HSE06 missed the measured gap by 0.35 eV on average, and was usually too narrow."}, "notes": ["Coordinates of k are in the reciprocal axes of the conventional cell."], "caution": "The crystal's structure or ground state is in some doubt; see the notes after the results.", "structure": {"cell": {"a": 6.392, "b": 13.908, "c": 5.556}, "sites": [["Rb", "4g", 0, 0.25, 0.2414], ["Cu", "4c", 0, 0, 0], ["Cd", "4b", 0.25, 0, 0.5], ["S", "8m", 0, 0.112, 0.7364]], "relaxed_in": "r²SCAN+rVV10", "starting_structure": "a calculated one from the Alexandria database"}, "values": {"band_gap_eV": 3.07, "gap_type": "indirect", "valence_top_at": "zone-boundary point k = (0, 0, 0.5)", "conduction_bottom_at": "Γ", "least_direct_gap_eV": 3.39, "least_direct_gap_at": "Γ", "band_gap_with_spin_orbit_eV": 3.07}, "ground_state": {"method": "r²SCAN+rVV10", "program": "dft", "energy_above_hull_meV_per_atom": 15, "band_gap_eV": 2.29, "magnetic_order": "none"}, "notes_on_the_results": {"notes": ["Spin–orbit coupling doesn't change the gap in r²SCAN on this structure, and so is taken not to change HSE06's.", "The remaining notes are on the crystal's structure and ground state.", "The crystal's relaxation moved far from the starting structure.", "The crystal's relaxation began in space group P2/c with 10 atoms in the primitive cell, and ended within 0.03 Å of the higher symmetry of space group Cmme."]}, "run_times": {"this_property": ["HSE06 single point with band energies (10 atoms, 36 k-points, bands at 5 k-points): 12 s on 16 vCPUs (AMD EPYC).", "r²SCAN single point, 2 runs (10 atoms): 10 s (36 k-points) and 28 s (160 k-points) on 4 vCPUs (Intel Xeon).", "r²SCAN single point with band energies (10 atoms, 36 k-points, bands at 106 k-points): 5 s on 16 vCPUs (AMD EPYC).", "r²SCAN single point with band energies (10 atoms, 36 k-points, bands at 10 k-points): 13 s on 4 vCPUs (Intel Xeon).", "r²SCAN+SOC single point with band energies (10 atoms, 36 k-points, with a search for the band edges over many further k-points): 17 s on 16 vCPUs (Intel Xeon).", "Together these used 12 vCPU-minutes.", "Of these, the runs added for a study of the band edges with spin–orbit coupling (methods run: r²SCAN, r²SCAN+SOC) used 9.3 vCPU-minutes.", "A calculation may also rest on runs that weren't added for it."]}}